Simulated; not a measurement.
{"formula": "Fr2RbMnO4", "space_group": "Imm2", "property": "band gap", "method": {"name": "HSE06, without phonons or spin–orbit coupling, but for the values that name the coupling", "program": "dft", "known_error": "In our tests on 44 magnetic insulators of 3d metals, HSE06 missed the measured gap, mostly an edge of absorption, by 0.7 eV on average, and was usually too wide."}, "notes": ["Whether the gap is direct is judged in the zone of the magnetic cell, which is twice as large as the crystal's primitive cell and folds its bands.", "Excitations within a partly filled d shell can absorb light far below this gap.", "That is with the moments along c, and is only an estimate, since a magnet's band edges may be other states in the two methods.", "The remaining notes are on the crystal's structure and ground state.", "Nearly all the compounds of Fr from which the hull is built are copies of like elements' compounds, so a missing competing phase is likelier than usual.", "r²SCAN+U can choose the wrong magnetic order, or give one to a crystal that really has none."], "caution": "The crystal's structure or ground state is in some doubt; see the notes after the results.", "values": {"band_gap_eV": 3.43, "gap_type": "indirect, but nearly direct", "least_direct_gap_eV": 3.45, "band_gap_with_spin_orbit_eV": 3.42, "sizes_of_the_largest_moments_within_atomic_spheres_μB": {"Mn": 1.58}}, "structure": {"cell": {"a": 6.461, "b": 8.625, "c": 6.847}, "sites": [["Fr", "4d", 0, 0.2438, 0], ["Rb", "2a", 0, 0, 0.5222], ["Mn", "2b", 0, 0.5, 0.4439], ["O", "4c", 0.2879, 0, 0.7972], ["O", "4d", 0, 0.336, 0.5804]], "relaxed_in": "r²SCAN+U (U = 1.7 eV on Mn)", "starting_structure": "a guess, made by putting other elements into another crystal's structure, with its cell estimated from like compounds, by learned potentials and a fit to DFT's volumes"}, "ground_state": {"method": "r²SCAN+U", "program": "dft", "energy_above_hull_meV_per_atom": 17, "band_gap_eV": 2.33, "band_gap_with_spin_orbit_eV": 2.32, "magnetic_order": "antiferromagnetic", "kind_of_order_is_decided_in_this_method": false}, "notes_on_the_results": {"notes": ["The gap with spin–orbit coupling is HSE06's, less the 0.01 eV that the coupling takes from the gap in r²SCAN+U on this structure.", "The remaining notes are on the crystal's structure and ground state.", "The magnetic order is undecided, since the lowest states are too close to rank with confidence.", "The gap depends on the order: in r²SCAN+U and on the same k-points, another state, with a net moment of 2.0 μB per formula unit, has a gap that is 0.18 eV narrower."]}, "run_times": {"this_property": ["HSE06 single point with band energies (16 atoms, 18 k-points, bands at 7 k-points, spin-polarised): 77 s on 32 vCPUs (Intel Xeon)."]}}